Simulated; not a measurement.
{"formula": "TlMgSbS3", "space_group": "P2_1/m", "property": "band gap", "method": {"name": "HSE06, without phonons or spin–orbit coupling, but for the values that name the coupling", "program": "dft", "known_error": "In our tests on 150 semiconductors to which it gave 1 to 4 eV, HSE06 missed the measured gap by 0.3 eV on average, and was up to about 1 eV too narrow in ionic ones."}, "notes": ["HSE06's band edges were sought on its k-mesh, at points where the ground state's bands lie at or near their edges, and where its own levels pointed to a narrower gap. So a place that symmetry doesn't fix is usually taken from those bands, and is only rough.", "The change that spin–orbit coupling makes to the gap is from HSE06 made self-consistent with it.", "In our tests on 16 gaps under 4 eV, HSE06 with the coupling was 0.2 eV narrower than measured on average, and it can be 1 eV narrower in an ionic crystal.", "Coordinates of k are in the reciprocal axes of the conventional cell."], "caution": "The crystal's structure or ground state is in some doubt; see the notes after the results.", "structure": {"cell": {"a": 8.595, "b": 3.961, "c": 9.352, "beta": 87.85}, "sites": [["Tl", "2e", 0.086, 0.25, 0.1441], ["Mg", "2e", 0.1313, 0.25, 0.5496], ["Sb", "2e", 0.5614, 0.25, 0.1781], ["S", "2e", 0.2361, 0.25, 0.7885], ["S", "2e", 0.6453, 0.25, 0.9253], ["S", "2e", 0.8408, 0.25, 0.5978]], "relaxed_in": "r²SCAN+rVV10", "starting_structure": "a calculated one from the Alexandria database"}, "values": {"band_gap_eV": 2.02, "gap_type": "indirect", "valence_top_at": "Γ", "conduction_bottom_at": "near k = (0.09, 0, −0.39)", "least_direct_gap_eV": 2.07, "least_direct_gap_at": "Γ", "band_gap_with_spin_orbit_eV": 1.94, "least_direct_gap_with_spin_orbit_eV": 2.0}, "ground_state": {"method": "r²SCAN+rVV10", "program": "dft", "energy_above_hull_meV_per_atom": 98, "band_gap_eV": 1.64, "band_gap_with_spin_orbit_eV": 1.56, "magnetic_order": "none"}, "notes_on_the_results": {"notes": ["At their nearest, the two edges' k-points lie 0.27 Å⁻¹ apart.", "The remaining notes are on the crystal's structure and ground state.", "The crystal's relaxation moved far from the starting structure."]}, "run_times": {"this_property": ["HSE06 single point with band energies, 2 runs (12 atoms): 8 s (12 k-points, bands at 1 k-point) and 39 s (36 k-points, bands at 8 k-points) on 16 vCPUs (Intel Xeon).", "HSE06+SOC single point with band energies (12 atoms, 12 k-points, bands at 1 k-point): 53 s on 16 vCPUs (Intel Xeon).", "Together these used 27 vCPU-minutes."]}}